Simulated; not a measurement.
{"formula": "Y3Ni2Ga2", "space_group": "Pbcm", "property": "orbital make-up of the electronic states", "method": {"name": "r²SCAN, with Löwdin's projections of the states", "program": "our DFT code", "known_error": "In our tests on 61 crystals, our DFT code and VASP agreed within 0.05 eV on a centre and 1 point on a share nine times in ten, but another choice of orbitals often changes a share by 10 to 60% of itself, and typically moves a centre by 0.1 eV, or by 0.3 for an early metal's d and 0.7 for a metal's p."}, "notes": ["Our DFT code projects the states on free atoms' orbitals, made orthogonal by Löwdin's method, and our own script averages over energy, so counts and shares are approximate.", "A shell's centre is the mean energy of the middle 80% of its filled states, over all its element's atoms, and its marks are the means around their 10% and 90% points. Its count includes its share of the bonds, so a formally empty shell has one too.", "Energies are from the Fermi level, and states are counted down to −12 eV, or −17 for Y 4d, Ga 4s and Ga 4p. A shell may have gaps between its marks, so its centre is a mean and needn't be a level. Weight in a distant band can pull a mark far out, and the centre too.", "Densities of states are of both spins, and are converged to about 5%, except beside narrow peaks and in dips. Those at the Fermi level are averaged over about 0.1 eV, so beside a steep edge they take in its tail.", "The rest of the states lies in shells that aren't named, such as most elements' outer s, or in no orbital, as between the atoms. Most metals' empty p shells aren't projected on, so their neighbours' counts and shares take in part of that weight.", "The d shell of Y is wide enough to take in part of the neighbours' states, so its weight in the filled states and at the Fermi level can be too high."], "values": {"filled_shells": {"Y 4d": {"electrons_per_atom": 2.0, "centre_eV": -2.05, "lower_mark_eV": -5.6, "upper_mark_eV": -0.3}, "Ni 3d": {"electrons_per_atom": 8.9, "centre_eV": -1.98, "lower_mark_eV": -2.8, "upper_mark_eV": -1.1}, "Ga 4s": {"electrons_per_atom": 1.2, "centre_eV": -6.72, "lower_mark_eV": -7.8, "upper_mark_eV": -3.6}, "Ga 4p": {"electrons_per_atom": 2.6, "centre_eV": -2.24, "lower_mark_eV": -4.2, "upper_mark_eV": -0.5}}, "states_at_the_fermi_level_per_eV_per_atom": 0.76, "mean_states_per_eV_per_atom_in_ranges_from_the_fermi_level": {"−1.5 to 0 eV": 0.77, "−0.3 to 0 eV": 0.7, "0 to 0.3 eV": 0.9, "0 to 1.5 eV": 0.79}, "shares_at_the_fermi_level_percent": {"Y 4d": 51, "Ni 3d": 19, "Ga 4p": 19, "Ga 4s": 1, "the rest": 10}, "states_at_the_fermi_level_per_eV_per_atom_of_its_element": {"Y 4d": 0.9, "Ni 3d": 0.51, "Ga 4s": 0.024, "Ga 4p": 0.51}}, "structure": {"cell": {"a": 5.48, "b": 7.886, "c": 12.872}, "sites": [["Y", "4d", 0.1422, 0.2465, 0.25], ["Y", "8e", 0.3493, 0.6028, 0.0994], ["Ni", "8e", 0.1242, 0.534, 0.5898], ["Ga", "4c", 0.1438, 0.25, 0], ["Ga", "4d", 0.3483, 0.8963, 0.25]], "relaxed_in": "r²SCAN", "starting_structure": "a calculated one from the Alexandria database"}, "ground_state": {"method": "r²SCAN", "program": "our DFT code", "energy_above_hull_meV_per_atom": 20, "magnetic_order": "none"}, "notes_on_the_results": {"notes": ["Within 1.5 eV of the Fermi level the density of states, per eV and atom and averaged over about 0.1 eV, is highest (1.29) at the lower end of that range. Within 1.5 eV of the Fermi level it is lowest (0.51) at −0.40 eV."]}, "run_times": {"this_property": ["Our DFT code, r²SCAN single point with density of states (28 atoms, 105 k-points, 540-point k-mesh for the density of states): 2.6 min on 16 vCPUs (Intel Xeon)."]}}